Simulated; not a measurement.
{"formula": "CaAl2O4", "space_group": "P6_3", "property": "electric field gradients and quadrupole couplings", "method": {"name": "r²SCAN", "program": "dft", "known_error": "In our tests on 74 crystals, 83 quadrupole couplings of various elements lay typically 10% from the measured ones, and within 25% four times in five, though small ones can be far off."}, "notes": ["The gradients are for atoms at rest. Vzz is the tensor's principal value of largest size. A coupling is the size of eQVzz/h, for the isotope's tabulated quadrupole moment Q (Stone, IAEA, INDC(NDS)-0833, 2021). A site's number counts its element's sites in the structure's order.", "The remaining notes are on the crystal's structure and ground state.", "A real form can lie above another if it is made at high pressure or temperature. DFT can also misrank two forms, as r²SCAN puts rutile above anatase, and hcp Co above bcc.", "The gap in r²SCAN is typically 20 to 30% too narrow, by our tests."], "caution": "Some of these results are doubtful; see the notes after them.", "structure": {"cell": {"a": 8.743, "c": 8.096}, "sites": [["Ca", "2a", 0, 0, 0], ["Ca", "2b", "1/3", "2/3", 0.0032], ["Ca", "2b", "1/3", "2/3", 0.5707], ["Al", "6c", 0.0207, 0.3393, 0.7051], ["Al", "6c", 0.0278, 0.3419, 0.3118], ["O", "6c", 0.0985, 0.5531, 0.7871], ["O", "6c", 0.111, 0.2244, 0.8034], ["O", "6c", 0.1214, 0.3836, 0.5093], ["O", "6c", 0.2081, 0.7908, 0.177]], "relaxed_in": "r²SCAN", "starting_structure": "a calculated one from the Materials Project"}, "values": {"sites": {"Ca1": {"Vzz_1e21_V_per_m2": -2.4, "asymmetry": 0.0, "isotope": "43Ca", "quadrupole_coupling_size_MHz": 2.37, "highest_NQR_line_MHz": 0.507}, "Ca2": {"Vzz_1e21_V_per_m2": -2.29, "asymmetry": 0.0, "isotope": "43Ca", "quadrupole_coupling_size_MHz": 2.26, "highest_NQR_line_MHz": 0.485}, "Ca3": {"Vzz_1e21_V_per_m2": 4.72, "asymmetry": 0.0, "isotope": "43Ca", "quadrupole_coupling_size_MHz": 4.66, "highest_NQR_line_MHz": 0.998}, "Al1": {"Vzz_1e21_V_per_m2": 0.96, "asymmetry": 0.26, "Vzz_axis": "at 74° to its shortest bond (to O)", "isotope": "27Al", "quadrupole_coupling_size_MHz": 3.42, "highest_NQR_line_MHz": 1.01}, "Al2": {"Vzz_1e21_V_per_m2": -0.54, "asymmetry": 0.28, "Vzz_axis": "at 76° to its shortest bond (to O)", "isotope": "27Al", "quadrupole_coupling_size_MHz": 1.91, "highest_NQR_line_MHz": 0.565}, "O1": {"Vzz_1e21_V_per_m2": 2.35, "asymmetry": 0.88, "isotope": "17O", "quadrupole_coupling_size_MHz": 1.45, "highest_NQR_line_MHz": 0.393}, "O2": {"Vzz_1e21_V_per_m2": 2.71, "asymmetry": 0.37, "isotope": "17O", "quadrupole_coupling_size_MHz": 1.68, "highest_NQR_line_MHz": 0.49}, "O3": {"Vzz_1e21_V_per_m2": 2.21, "asymmetry": 0.13, "isotope": "17O", "quadrupole_coupling_size_MHz": 1.36, "highest_NQR_line_MHz": 0.408}, "O4": {"Vzz_1e21_V_per_m2": 2.64, "asymmetry": 0.95, "isotope": "17O", "quadrupole_coupling_size_MHz": 1.63, "highest_NQR_line_MHz": 0.435}}}, "ground_state": {"method": "r²SCAN", "program": "dft", "energy_above_hull_meV_per_atom": 20, "magnetic_order": "none"}, "notes_on_the_results": {"notes": ["By Löwdin's projections, Al1's p orbital along the axis of Vzz holds 0.40 electrons, and the two across it 0.42 each on average; Al2's p orbital along the axis of Vzz holds 0.41 electrons, and the two across it 0.41 each on average. These counts move charge from anions to cations, so they compare only between sites with like neighbours, and to about 0.03 electron. So small an imbalance says little about the gradient.", "Where the asymmetry is near 1, Vzz's sign and axis say little.", "The remaining notes are on the crystal's structure and ground state.", "The crystal lies 20 meV per atom above another structure of this formula, one from the Materials Project in space group P2_1/m."]}, "run_times": {"this_property": ["r²SCAN single point with electric field gradients (42 atoms, 5×5×5 k-mesh): 18 s on 16 vCPUs (Intel Xeon).", "r²SCAN single point (42 atoms, 5×5×5 k-mesh): 12 s on 16 vCPUs (AMD EPYC).", "Together these used 8.0 vCPU-minutes."]}}